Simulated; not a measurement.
{"material": "amorphous Ti₅₄Sr₂₂Zr₁₅Hf₉ oxide", "family": "amorphous high-κ oxides", "design": {"base": "Ti", "second": "Zr", "second_percent": 15, "third": "Hf", "third_percent": 9, "fourth": "Sr", "fourth_percent": 22, "nitrogen": 0}, "nominal_atomic_percent": {"Hf": 3.24, "O": 64.03, "Sr": 7.91, "Ti": 19.42, "Zr": 5.4}, "method": "One cell of this glass, which learned potentials quenched from the melt and DFT then relaxed. One cell's values scatter about the glass's. Springs kept the hot anions from pairing. So fast a quench leaves more disorder than a real glass has, and the composition may really crystallise or unmix. VASP then calculated the cells in r²SCAN+rVV10 at one k-point, without spin. A cell counts as relaxed if no force is over 0.15 eV/Å. A learned potential proposes how the ions follow a strain or a field, and directions in which it slides are pinned. That can leave one cell's modulus a fifth too high. The moduli are Voigt's averages, an upper bound. Neighbours are counted within 1.32 times the cation's usual distance to its three nearest anions, and their means are over the cations. The mean bond length averages each kind of bond's median. The formation energy is from the elements' crystals and molecules, whose runs had their own cutoff and k-meshes, with no correction. The electrons' responses are plain r²SCAN's. The spectrum is of independent electrons on a finer mesh, with the empty bands raised by HSE06's shift. Tauc's line is fitted where α is 30,000 to 200,000 per cm, and no gap is given where it ends well below the cells' lowest transitions. The index is at 633 nm, from ε∞ in a finite field, with that spectrum's dispersion.", "check_against_measurements": {"summary": "Against measurements on dense films and bulk glasses of oxides and oxynitrides, this method's mean error, and its root-mean-square error in a change, were: density 1% low and 5% (45 cases); Young's modulus 18% low and 21% (29 cases); index 1% high and 3% (34 cases); dielectric constant κ 3% low and 37% (76 cases); Tauc gap 13% low and 23% (31 cases, and 1 with no value). Over amorphous materials of all sorts, they were 1% high and 2% for 50 bond lengths, and 1% high and 13% for 53 coordination numbers. No formation energy or thermal conductivity was compared.", "properties": {"density": {"bar": "met", "least_change_taken_as_resolved": "12%"}, "Young's modulus": {"bar": "missed, with an error in a change of 21% (23% among films), against a bar of 11% and 64% for predicting no change", "least_change_taken_as_resolved": "26%"}, "refractive index": {"bar": "missed, with an error in a change of 4.1% among films, against a bar of 3.5% and 19% for predicting no change", "least_change_taken_as_resolved": "7%"}, "dielectric constant κ": {"bar": "missed, with an error in a change of 37% (45% among films), against a bar of 15% and 90% for predicting no change", "least_change_taken_as_resolved": "57%"}, "Tauc gap": {"bar": "missed, with an error in a change of 23%, against a bar of 9% and 39% for predicting no change", "least_change_taken_as_resolved": "26%"}, "mean bond length": {"bar": "missed, with an error in a change of 2.7% among films, against a bar of 2% and 22% for predicting no change", "least_change_taken_as_resolved": "4%"}, "mean coordination number": {"bar": "missed, with an error in a change of 13% (15% among films), against a bar of 10% and 69% for predicting no change", "least_change_taken_as_resolved": "17%"}}}, "atoms_in_the_cell": {"Hf": 4, "O": 64, "Sr": 8, "Ti": 19, "Zr": 5}, "density_g_per_cm3": 4.986, "youngs_modulus_gpa": 93.995, "mean_coordination": 6.222, "mean_bond_length_angstrom": 2.166, "formation_energy_ev_per_atom": -3.467, "static_dielectric_constant": 22.565, "refractive_index": 2.167, "tauc_gap_ev": 4.306, "bulk_modulus_gpa": 71.903, "shear_modulus_gpa": 36.656, "electronic_dielectric_constant": 4.486, "hse06_gap_between_levels_at_gamma_ev": 3.886, "failures": [], "structure_from_the_learned_potential": {"cubic_cell_side_angstrom": 10.848, "positions_angstrom": {"Hf": [[5.334, 6.098, 5.975], [4.659, 3.565, 4.142], [0.958, 2.29, 4.866], [9.643, 0.303, 7.185]], "O": [[9.974, 9.28, 5.907], [6.178, 4.41, 5.187], [5.669, 7.01, 0.864], [4.598, 9.82, 4.855], [8.035, 0.545, 5.92], [5.834, 9.415, 8.279], [7.069, 10.39, 3.576], [8.163, 7.974, 4.199], [10.538, 0.645, 5.051], [1.23, 4.864, 2.276], [4.003, 4.914, 2.66], [10.415, 0.784, 0.603], [10.479, 4.639, 8.367], [4.487, 0.438, 6.893], [6.012, 3.143, 2.52], [4.105, 2.808, 6.113], [5.536, 2.095, 9.731], [8.533, 1.078, 8.541], [4.864, 4.945, 7.594], [5.785, 6.677, 3.937], [1.563, 8.265, 5.969], [7.459, 8.816, 10.251], [2.444, 10.535, 3.794], [9.748, 6.077, 2.905], [6.888, 6.553, 9.363], [4.751, 0.35, 2.125], [3.259, 0.821, 9.982], [7.768, 3.676, 9.6], [10.247, 3.692, 4.647], [0.53, 0.211, 8.487], [9.76, 3.496, 1.081], [8.6, 7.926, 1.39], [7.07, 1.431, 0.987], [2.916, 9.437, 1.226], [0.259, 7.637, 8.266], [2.612, 2.973, 0.581], [5.451, 8.689, 2.583], [0.387, 7.634, 0.893], [1.523, 3.936, 6.059], [0.46, 8.038, 3.564], [9.825, 9.952, 3.173], [2.915, 2.332, 3.971], [3.242, 7.709, 3.234], [8.937, 9.27, 8.126], [2.081, 0.942, 6.063], [6.154, 8.16, 6.018], [3.668, 5.267, 5.283], [8.392, 4.182, 6.859], [3.236, 6.475, 0.915], [8.224, 6.982, 7.36], [1.248, 5.189, 10.626], [4.022, 7.495, 7.06], [7.609, 5.199, 1.062], [3.008, 9.563, 7.822], [10.496, 2.312, 6.934], [9.55, 6.179, 10.133], [2.177, 5.842, 7.957], [2.798, 2.864, 8.417], [0.475, 1.944, 2.884], [5.445, 1.612, 4.434], [10.351, 6.126, 6.065], [8.449, 1.752, 3.264], [2.336, 7.855, 9.658], [4.705, 4.209, 10.783]], "Sr": [[6.638, 2.235, 7.289], [5.612, 10.588, 10.576], [9.873, 9.414, 10.432], [8.066, 4.466, 3.679], [4.43, 6.334, 9.541], [1.381, 6.008, 4.45], [2.147, 0.895, 1.523], [10.189, 2.416, 9.552]], "Ti": [[9.869, 7.688, 6.828], [3.826, 0.869, 5.135], [4.721, 9.351, 6.805], [6.273, 1.169, 2.686], [3.798, 2.648, 9.954], [8.707, 0.24, 4.264], [3.202, 4.129, 6.918], [10.177, 4.071, 6.43], [9.857, 1.862, 1.902], [0.704, 5.937, 9.063], [7.383, 8.408, 8.503], [3.797, 9.465, 2.941], [6.469, 8.614, 4.202], [2.665, 4.664, 1.28], [4.653, 6.765, 2.455], [2.217, 7.87, 7.584], [9.519, 7.976, 2.962], [2.121, 7.897, 0.584], [7.387, 6.912, 0.381]], "Zr": [[10.348, 5.488, 1.111], [8.39, 5.264, 8.627], [6.549, 3.369, 0.355], [2.409, 0.635, 8.086], [0.708, 9.665, 4.603]]}}, "structure_relaxed_by_dft": {"cubic_cell_side_angstrom": 10.821, "positions_angstrom": {"Hf": [[5.353, 6.08, 5.983], [4.644, 3.565, 4.131], [0.961, 2.284, 4.851], [9.625, 0.293, 7.165]], "O": [[9.947, 9.26, 5.877], [6.171, 4.399, 5.175], [5.658, 6.959, 0.868], [4.588, 9.788, 4.847], [8.007, 0.549, 5.912], [5.805, 9.403, 8.284], [7.041, 10.37, 3.557], [8.147, 7.976, 4.199], [10.506, 0.646, 5.04], [1.193, 4.85, 2.278], [3.967, 4.914, 2.672], [10.416, 0.769, 0.593], [10.447, 4.631, 8.346], [4.474, 0.434, 6.888], [5.994, 3.145, 2.507], [4.105, 2.791, 6.1], [5.52, 2.075, 9.723], [8.54, 1.07, 8.545], [4.874, 4.917, 7.59], [5.764, 6.676, 3.953], [1.573, 8.266, 5.947], [7.434, 8.777, 10.204], [2.45, 10.531, 3.769], [9.709, 6.079, 2.905], [6.855, 6.527, 9.324], [4.734, 0.351, 2.113], [3.236, 0.816, 9.964], [7.742, 3.656, 9.57], [10.229, 3.678, 4.632], [0.53, 0.179, 8.461], [9.737, 3.462, 1.072], [8.555, 7.924, 1.388], [7.061, 1.417, 0.987], [2.906, 9.404, 1.214], [0.252, 7.621, 8.22], [2.587, 2.967, 0.581], [5.442, 8.669, 2.565], [0.353, 7.619, 0.901], [1.529, 3.929, 6.033], [0.47, 8.029, 3.541], [9.804, 9.95, 3.152], [2.908, 2.342, 3.961], [3.232, 7.706, 3.235], [8.901, 9.235, 8.074], [2.073, 0.924, 6.037], [6.163, 8.154, 6.038], [3.677, 5.249, 5.288], [8.377, 4.16, 6.833], [3.216, 6.466, 0.925], [8.182, 6.943, 7.31], [1.226, 5.177, 10.605], [4.019, 7.468, 7.033], [7.654, 5.192, 1.062], [3.007, 9.531, 7.814], [10.499, 2.302, 6.921], [9.509, 6.185, 10.1], [2.177, 5.819, 7.943], [2.791, 2.853, 8.397], [0.47, 1.933, 2.874], [5.429, 1.609, 4.42], [10.337, 6.113, 6.034], [8.416, 1.759, 3.265], [2.305, 7.819, 9.635], [4.688, 4.197, 10.762]], "Sr": [[6.608, 2.227, 7.293], [5.596, 10.549, 10.555], [9.839, 9.405, 10.379], [8.059, 4.439, 3.682], [4.413, 6.312, 9.526], [1.41, 6.011, 4.431], [2.134, 0.887, 1.512], [10.212, 2.412, 9.529]], "Ti": [[9.825, 7.667, 6.784], [3.824, 0.872, 5.124], [4.716, 9.321, 6.795], [6.263, 1.165, 2.684], [3.78, 2.639, 9.942], [8.684, 0.246, 4.257], [3.201, 4.122, 6.897], [10.161, 4.06, 6.41], [9.829, 1.833, 1.895], [0.696, 5.933, 9.041], [7.345, 8.37, 8.45], [3.792, 9.456, 2.925], [6.449, 8.594, 4.199], [2.633, 4.658, 1.287], [4.642, 6.759, 2.448], [2.215, 7.853, 7.567], [9.501, 7.974, 2.946], [2.089, 7.875, 0.59], [7.382, 6.897, 0.369]], "Zr": [[10.285, 5.465, 1.112], [8.364, 5.24, 8.598], [6.53, 3.353, 0.358], [2.409, 0.634, 8.063], [0.724, 9.65, 4.59]]}}, "run_times": ["melt and quench on the learned potential PET-MAD-S 1.6 (with VASP's single points, to correct its pressure), 6 runs (97 to 103 atoms): 6,710 to 7,670 s each on 4 vCPUs (AMD EPYC).", "r²SCAN+rVV10 relaxation in VASP, 6 runs (97 to 103 atoms): 359 to 2,051 s each on 16 vCPUs (AMD EPYC, Intel Xeon).", "r²SCAN response to a field in VASP, 4 runs (97 to 100 atoms): 945 to 2,311 s each on 16 vCPUs (AMD EPYC, Intel Xeon).", "r²SCAN+rVV10 force constants in VASP, 4 runs (97 to 100 atoms): 783 to 1,167 s each on 16 vCPUs (AMD EPYC, Intel Xeon).", "r²SCAN+rVV10 elastic constants in VASP, 6 runs (97 to 103 atoms): 1,172 to 2,139 s each on 16 vCPUs (AMD EPYC, Intel Xeon).", "HSE06 levels in VASP, 4 runs (97 to 100 atoms): 304 to 682 s each on 16 vCPUs (AMD EPYC).", "r²SCAN optical spectrum in VASP, 4 runs (97 to 100 atoms): 961 to 1,418 s each on 16 vCPUs (AMD EPYC)."]}